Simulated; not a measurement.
{"formula": "K5AuP2", "space_group": "P6_3/mmc", "property": "surface energy and band edges", "of": {"face": "(1 0 -1 0)", "termination": "half a plane of K, with K3AuP2 at 1.61 Å beneath it as cut"}, "method": {"name": "r²SCAN+rVV10 on a slab, with HSE06 for the band edges that are marked so", "program": "dft", "known_error": "In our tests on ten faces, ionisation energies were on average 0.4 eV off in HSE06 and 0.8 in r²SCAN, and up to 1.1 and 1.7 too low (MgO), and seven faces' affinities 0.3 and 0.4 eV off on average, and up to 0.9 and 1.2; the surface energy is untested."}, "notes": ["The band edges are the crystal's own, and leave out the face's states in the gap.", "The cut leaves half of one plane on each side, and a face that ends in a whole plane can have very different values.", "The slab is bare and stoichiometric. A learned potential (PET-OMat) chose its cut and starting positions, from which r²SCAN+rVV10 relaxed it, with its middle held. A reconstruction may have been missed.", "The values leave out spin–orbit coupling."], "caution": "Some of these results are doubtful; see the notes after them.", "values": {"surface_energy_J_per_m2": 0.33, "ionisation_energy_eV": 1.83, "electron_affinity_eV": 0.98, "ionisation_energy_hse06_eV": 1.98, "electron_affinity_hse06_eV": 0.75, "gap_at_face_eV": 0.63, "empty_surface_states_below_conduction_bottom_eV": 0.21, "tensile_surface_stress_averaged_over_directions_N_per_m": 0.7, "outer_atoms_move_out_from_slab_middle_A": {"K": -0.01}}, "structure": {"cell": {"a": 5.597, "c": 18.645}, "sites": [["K", "2c", "1/3", "2/3", 0.25], ["K", "4e", 0, 0, 0.1466], ["K", "4f", "1/3", "2/3", 0.049], ["Au", "2d", "1/3", "2/3", 0.75], ["P", "4f", "1/3", "2/3", 0.6221]], "relaxed_in": "r²SCAN+rVV10", "starting_structure": "a measured one from the Crystallography Open Database", "slab": {"atoms": 80, "thickness_A": 24.2, "surface_cell": {"a": 5.6, "b": 18.64, "gamma": 90.0}}}, "ground_state": {"method": "r²SCAN+rVV10", "program": "dft", "energy_above_hull_meV_per_atom": 0, "magnetic_order": "none"}, "notes_on_the_results": {"notes": ["Those differ slightly, which adds to the error of any difference between the runs, and can by itself fail a check.", "The lowest of the face's empty states lies only 1.19 eV under the vacuum level, and so may reach well outside the face.", "The cut breaks 7.7 K–K (3.76 Å), 7.7 K–P (3.26 to 3.51 Å) and 1.9 K–Au (3.23 Å) bonds per nm², besides 9.6 K–K (3.71 Å) contacts, for the two new faces together.", "The remaining notes are on the crystal's structure and ground state.", "At its size, the gap in r²SCAN+rVV10 is typically 20 to 40% too narrow, by our tests, and can be under half the real one."]}, "run_times": {"this_property": ["The learned potential PET-OMat, first guess at the structure, which DFT may not use (16 atoms): 9 s on 4 vCPUs (AMD EPYC).", "The learned potential PET-OMat, screening and relaxations of candidate slabs, 4 runs: from 94 s (at most 128 atoms, 1 face) to 10 min (at most 128 atoms, 13 faces) on 16 vCPUs (AMD EPYC), summing to 17 min.", "r²SCAN+rVV10 relaxation in a fixed cell, 7 runs (cell with vacuum): from 10 s (32 atoms, 16 k-points, 2 steps) to 2.8 min (80 atoms, 14 k-points, 5 steps) on 16 vCPUs (AMD EPYC), summing to 8.8 min.", "r²SCAN+rVV10 single point, 4 runs (16 atoms): from 10 s (9 k-points, cell with vacuum) to 29 s (84 k-points) on 4 vCPUs (AMD EPYC), summing to 66 s.", "r²SCAN+rVV10 single point, 5 runs: from 13 s (48 atoms, 3 k-points, cell with vacuum) to 1.8 min (80 atoms, 12 k-points, cell with vacuum) on 16 vCPUs (AMD EPYC), summing to 4.3 min.", "r²SCAN+rVV10 single point with band energies, 2 runs (cell with vacuum): 22 s (32 atoms, 36 k-points, bands at 12 k-points) and 2.8 min (80 atoms, 12 k-points, bands at 13 k-points) on 16 vCPUs (AMD EPYC).", "r²SCAN+rVV10 single point with band energies, 2 runs (16 atoms, bands at 1 k-point): 11 s (50 k-points) and 11 s (54 k-points) on 4 vCPUs (AMD EPYC).", "HSE06 single point with band energies (16 atoms, 50 k-points, bands at 1 k-point): 24 s on 32 vCPUs (AMD EPYC).", "HSE06 single point, 3 runs (cell with vacuum): from 15 s (16 atoms, 9 k-points) to 8.5 min (48 atoms, 8 k-points) on 16 vCPUs (AMD EPYC), summing to 11 min.", "r²SCAN+rVV10 single point, 2 runs (48 atoms, cell with vacuum): 2.2 min (8 k-points) and 4.6 min (30 k-points) on 16 vCPUs (AMD EPYC).", "r²SCAN+rVV10 single point (80 atoms, 30 k-points, cell with vacuum): 6.2 min on 32 vCPUs (AMD EPYC).", "r²SCAN+rVV10 single point with band energies (80 atoms, 30 k-points, bands at 12 k-points, cell with vacuum): 9.4 min on 32 vCPUs (AMD EPYC).", "Together these used 22 vCPU-hours.", "These runs were for 3 cuts of its faces together."]}}